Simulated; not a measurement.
{"formula": "SrCdF4", "space_group": "I4_1/a", "property": "band gap", "method": {"name": "HSE06, without phonons or spin–orbit coupling, but for the values that name the coupling", "program": "dft"}, "notes": ["HSE06's band edges were sought on its k-mesh, at points where the ground state's bands lie at or near their edges, and where its own levels pointed to a narrower gap. So a place that symmetry doesn't fix is usually taken from those bands, and is only rough.", "Coordinates of k are in the reciprocal axes of the conventional cell."], "values": {"band_gap_eV": 6.43, "gap_type": "indirect", "valence_top_at": "near k = (0.3, 0, 1)", "conduction_bottom_at": "Γ", "least_direct_gap_eV": 6.46, "least_direct_gap_at": "Γ", "band_gap_with_spin_orbit_eV": 6.42}, "structure": {"origin_choice": 2, "cell": {"a": 5.603, "c": 11.125}, "sites": [["Sr", "4a", 0, 0.25, 0.125], ["Cd", "4b", 0, 0.25, 0.625], ["F", "16f", 0.2456, 0.0156, 0.7476]], "relaxed_in": "r²SCAN", "starting_structure": "a calculated one, made by putting other elements into a structure from the Materials Project or the Crystallography Open Database and relaxing it with the learned potential PET-OMat"}, "ground_state": {"method": "r²SCAN", "program": "dft", "energy_above_hull_meV_per_atom": 22, "band_gap_eV": 5.03, "magnetic_order": "none"}, "notes_on_the_results": {"notes": ["The gap with spin–orbit coupling is HSE06's, less the 0.01 eV that the coupling takes from the gap in r²SCAN on this structure.", "The remaining notes are on the crystal's structure and ground state.", "The crystal's structure is within 0.1 Å of space group I4_1/amd."], "on_the_method": {"known_error": "In our tests on 19 halides to which it gave over 6 eV, HSE06 was 2 eV narrower than the measured gap on average."}}, "run_times": {"this_property": ["HSE06 single point with band energies (12 atoms, 32 k-points, bands at 3 k-points): 18 s on 16 vCPUs (Intel Xeon).", "r²SCAN+SOC single point with band energies (12 atoms, 4×4×4 k-mesh, with a search for the band edges over many further k-points): 12 s on 16 vCPUs (Intel Xeon).", "Together these used 8.0 vCPU-minutes.", "Of these, the runs added for a study of the band edges with spin–orbit coupling (methods run: r²SCAN+SOC) used 3.2 vCPU-minutes.", "A calculation may also rest on runs that weren't added for it."]}}